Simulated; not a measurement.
{"formula": "AuTeSe", "space_group": "P2/c", "property": "plasma frequency and Fermi velocity", "method": {"name": "r²SCAN+rVV10", "program": "The DFT code and BoltzTraP2 26.3.1", "known_error": "In our tests on 28 metals, its plasma frequencies missed the measured ones by 13% in the median and were mostly too high, most of all in the magnets Fe and FeSn, at 1.7 and 2.6 times the measured."}, "notes": ["BoltzTraP2 interpolated the bands from 1411 irreducible k-points. The sums over the Fermi surface are at 300 K, without spin–orbit coupling. The plasma frequency is Drude's, unscreened. All electrons are taken to have one mean free path λ, which isn't calculated. Correlations that make electrons heavier are left out."], "structure": {"cell": {"a": 8.505, "b": 4.323, "c": 9.809, "beta": 124.49}, "sites": [["Au", "2a", 0, 0, 0], ["Au", "2f", 0.5, 0.4622, 0.25], ["Te", "4g", 0.3117, 0.0352, 0.8109], ["Se", "4g", 0.1918, 0.3969, 0.9612]], "relaxed_in": "r²SCAN+rVV10", "starting_structure": "a calculated one, made by putting other elements into a structure from the Materials Project or the Crystallography Open Database and relaxing it with the learned potential PET-OMat"}, "values": {"plasma_frequency_eV": 1.57, "rms_fermi_velocity_1e5_m_per_s": 3.45, "resistivity_times_mean_free_path_1e-16_ohm_m2": 78.7, "lowest_plasma_frequency_eV": 1.34, "highest_plasma_frequency_eV": 1.89, "resistivity_times_mean_free_path_along_best_axis_1e-16_ohm_m2": 58.4, "resistivity_times_mean_free_path_along_worst_axis_1e-16_ohm_m2": 95.4}, "ground_state": {"method": "r²SCAN+rVV10", "program": "dft", "energy_above_hull_meV_per_atom": 41, "magnetic_order": "none"}, "notes_on_the_results": {"notes": ["The plasma frequency is 1.89 eV at 11° from the normal to the ab plane, 1.42 at 11° from a and 1.34 along b, with a root mean square of 1.57. On their own k-mesh, these sums have 0.19 states per eV and atom at the Fermi level.", "The resistivity times λ is 58.4 × 10⁻¹⁶ Ω m² at 13° from c, 95.1 along b and 95.4 at 13° from the normal to the bc plane, with a harmonic mean of 78.7."]}, "run_times": {"this_property": ["r²SCAN+rVV10 single point with band energies, 8 runs (12 atoms, 144 k-points): from 13 s (bands at 80 k-points) to 62 s (bands at 320 k-points) on 16 vCPUs, summing to 4.8 min.", "BoltzTraP2, band interpolation and Boltzmann transport, 4 runs (12 atoms): from 2 s (5 bands, 80 irreducible k-points) to 9 s (6 bands, 1,411 irreducible k-points) on 4 vCPUs (Intel Xeon), summing to 17 s.", "Together these used 78 vCPU-minutes."]}}